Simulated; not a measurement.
{"film": "amorphous Ga–Zn oxide (Ga:Zn = 5:1)", "defect": "an oxygen vacancy", "method": "Plane-wave PAW DFT in VASP 6.6.1, with the potentials In_d, Ga_d_GW, Zn, O and H, at 450 eV, in a periodic amorphous cell of about 72 metal atoms, made self-consistent at the one k-point (¼, ¼, ¼). Each run begins with a rough one in PBEsol, which in a charged cell gives a BRMIX warning, as it starts from neutral atoms. Every run is a single point at a structure that r²SCAN relaxed in our DFT code, in a cell that a learned potential had quenched. A defect's structure is a minimum from a search about one site. It needn't be the lowest there, nor its charge the stable one. The cell has one defect for about 100 O, and a uniform background cancels any charge. Its O are matched to the perfect film's by the least movement, which also names any vacant site, and a distance from the defect is from the nearest of that site and its H. The O K edge is the absorption of X-rays by one O's 1s electron, in the dipole approximation, as the mean of three polarisations. The cell is made self-consistent, without spin, with a whole 1s electron or half of one taken from that O and from the cell, in the meta-GGA r²SCAN or LAK. With that density held, the empty levels are found at four special k-points. A line's energy is its level, plus the cost in total energy of the whole hole in the same functional, plus one constant for each method, which puts crystalline ZnO's highest peak at 537.6 eV, the median of seven published spectra, which span 1.1 eV. Lines are Gaussians, 1 eV wide at half height, and there are no vibrations or excitations of a second electron. Everything is for 528 to 548 eV. The edge is where the cross-section first reaches 0.25 Mb, the mean energy is weighted by it, and a peak is a maximum that stands out by 3% of the highest. An initial-state shift is the depth of r²SCAN's 1s level with no hole, less the mean in the perfect cell. For that, the levels of the half of the atoms that lie furthest from the defect are aligned with the perfect cell's. The O is the hydroxyl's, or at a vacancy the one within 4 Å whose level the vacancy changes most, up or down. It's compared with the O at the same site of the perfect film. A film's spectrum would be the mean over all its O. The initial-state shifts aren't corrected for the charged defect's periodic images or background. In, Ga and Zn count as bonded to O within 2.65, 2.35 and 2.5 Å, and to H within 2.45, 2.2 and 2.25, and H to O within 1.3.", "film's_making": "The film is modelled by 8 cubic, periodic and stoichiometric cells of 174 atoms, with no surface and no hydrogen of their own. A learned potential cooled each from a melt, at 10 K/ps from 1,900 to 700 K, at no pressure. r²SCAN relaxed the cells to zero pressure, though a cube keeps a shear stress of about 1 GPa, and aged them: it put a vacancy (neutral, and +2) or a proton at each O, or a hydride beside each metal atom, relaxed, undid that and relaxed again, and kept any form that was over 0.04 eV lower with no O–O or metal–metal bond. A wider search can still find lower ones. A sputtered or ALD film isn't made so, and its structure may differ.", "known_errors": "At three sites in r²SCAN with a whole hole, a 3×3×3 mesh in place of the four k-points changed the cross-section by 1% on average, and moved the edge and peaks by at most 0.1 eV, though a faint peak can come or go. No larger cell was tried, and no second code has repeated a spectrum.", "lab_check": "Six measured peaks of crystalline β-Ga₂O₃, In₂O₃ and Mg(OH)₂ were compared with our nearest ones. On the scale that we had fixed beforehand, from the highest peaks of ZnO and MgO, r²SCAN's with a whole hole were 1.0 eV off on average, or 30% of the peaks' spacing, which misses our bar of 15%. That matched different peaks of MgO, so after seeing the spectra we set the scale here on ZnO alone. On it the miss is 0.5 eV (15%) with a whole hole in either functional, which is no fresh test. Half a hole does as well on the oxides, but gives no separate first peak in the hydroxide. The heights weren't checked, and we found no measured spectrum of a film like these or of a defect.", "series": "O K edges: oxygen vacancies in amorphous Ga–Zn oxide (Ga:Zn = 5:1)", "cell": {"name": "cell 7, site 171", "atoms_with_no_defect": "Ga60 Zn12 O102", "side_Å": 12.86, "film's_density_g/cm³": 5.2}, "charge": "+2", "metals_about_the_vacant_site_in_the_perfect_film": "Ga2Zn", "atoms_within_4_Å_of_the_defect_or_described_below,_by_their_numbers_in_this_cell,_xyz_in_Å": "the vacant site: 0.00 0.00 0.00; O 97: 0.54 0.55 -1.43; Ga 52: 0.31 -1.35 -1.17; O 145: -1.52 -1.70 -0.44; Zn 65: -1.61 -0.61 1.72; Ga 24: 1.97 1.44 -0.54; O 83: 2.56 -0.13 0.30; O 95: 0.94 -2.84 -0.35; Ga 5: -0.52 0.68 -3.06; O 112: -0.40 2.29 2.24; O 142: -0.84 -2.25 2.17; O 148: -0.15 -1.37 -2.95; O 111: -2.96 0.65 1.50; O 158: -2.33 0.22 -2.52; O 116: 1.73 3.04 0.28; Ga 34: -2.94 -1.19 -1.55; Ga 44: -1.43 -3.25 0.72; Zn 62: 2.97 -0.41 2.23; O 96: -1.25 0.44 3.51; Ga 35: 0.42 1.31 3.62", "O": "atom 97", "is": "the most changed O within 4 Å", "neighbours_(and_how_many_O_each_metal_has)": "Ga at 1.91 Å (4 O), Ga at 1.92 Å (4 O), Ga at 1.95 Å (5 O)", "from_the_defect_Å": 1.63, "in_the_perfect_film": "Ga at 1.89 Å (4 O), Ga at 1.92 Å (5 O), Ga at 1.94 Å (5 O)", "moved_from_there_Å": 1.23, "initial-state_shift_in_r²SCAN_eV": 0.7, "of_which_the_change_from_the_perfect_film_eV": 0.51, "absorption_in_the_perfect_film": {"cross-section_in_Mb_at_every_0.5_eV_from_528_eV": {"r²SCAN, whole hole": "0.00 0.00 0.00 0.00 0.00 0.00 0.00 0.01 0.04 0.14 0.41 0.93 1.38 1.30 0.96 0.83 0.70 0.60 0.64 0.69 0.67 0.71 0.83 0.83 0.78 0.75 0.72 0.62 0.47 0.39 0.39 0.36 0.32 0.35 0.43 0.43 0.37 0.33 0.30 0.29 0.28", "r²SCAN, half a hole": "0.00 0.00 0.00 0.00 0.00 0.00 0.01 0.02 0.07 0.16 0.32 0.62 1.00 1.15 1.09 0.99 0.87 0.82 0.82 0.79 0.74 0.79 0.91 1.02 1.02 1.00 1.01 0.85 0.65 0.54 0.48 0.42 0.41 0.47 0.53 0.51 0.46 0.40 0.37 0.35 0.32", "LAK, whole hole": "0.00 0.00 0.00 0.00 0.00 0.00 0.00 0.01 0.04 0.16 0.48 1.00 1.37 1.21 0.93 0.80 0.64 0.57 0.61 0.66 0.65 0.71 0.82 0.79 0.72 0.71 0.70 0.60 0.46 0.40 0.39 0.35 0.31 0.35 0.42 0.42 0.37 0.32 0.29 0.28 0.27"}, "peaks_in_eV_(and_Mb)": {"r²SCAN, whole hole": "534.1 (1.42), 539.2 (0.85), 545.2 (0.44)", "r²SCAN, half a hole": "534.5 (1.15), 539.7 (1.03), 545.1 (0.54)", "LAK, whole hole": "534.1 (1.38), 539.1 (0.83), 545.2 (0.43)"}, "edge_eV": {"r²SCAN, whole hole": 532.76, "r²SCAN, half a hole": 532.81, "LAK, whole hole": 532.69}, "mean_energy_eV": {"r²SCAN, whole hole": 538.8, "r²SCAN, half a hole": 539.28, "LAK, whole hole": 538.77}}, "absorption_with_the_defect": {"cross-section_in_Mb_at_every_0.5_eV_from_528_eV": {"r²SCAN, whole hole": "0.00 0.00 0.00 0.00 0.00 0.00 0.00 0.03 0.09 0.25 0.66 1.14 1.41 1.23 0.91 0.71 0.63 0.68 0.81 0.80 0.67 0.55 0.54 0.57 0.63 0.64 0.56 0.45 0.38 0.34 0.33 0.33 0.35 0.38 0.41 0.40 0.40 0.43 0.45 0.48 0.47", "r²SCAN, half a hole": "0.00 0.00 0.00 0.00 0.00 0.00 0.01 0.03 0.11 0.26 0.47 0.80 1.16 1.31 1.19 0.97 0.82 0.82 0.93 0.98 0.80 0.66 0.67 0.78 0.84 0.78 0.69 0.61 0.51 0.43 0.39 0.40 0.43 0.46 0.44 0.44 0.47 0.49 0.53 0.57 0.53", "LAK, whole hole": "0.00 0.00 0.00 0.00 0.00 0.00 0.01 0.04 0.11 0.31 0.75 1.20 1.37 1.13 0.86 0.71 0.63 0.70 0.80 0.74 0.59 0.49 0.49 0.52 0.59 0.62 0.54 0.44 0.37 0.34 0.32 0.33 0.36 0.38 0.41 0.40 0.39 0.42 0.44 0.46 0.45"}, "peaks_in_eV_(and_Mb)": {"r²SCAN, whole hole": "534.0 (1.41), 537.2 (0.83), 540.3 (0.65)", "r²SCAN, half a hole": "534.5 (1.31), 537.3 (0.99), 540.0 (0.84)", "LAK, whole hole": "533.9 (1.38), 537.0 (0.80), 540.4 (0.63)"}, "edge_eV": {"r²SCAN, whole hole": 532.5, "r²SCAN, half a hole": 532.49, "LAK, whole hole": 532.41}, "mean_energy_eV": {"r²SCAN, whole hole": 538.75, "r²SCAN, half a hole": 539.08, "LAK, whole hole": 538.69}}, "change_from_the_perfect_film_eV": {"edge": {"r²SCAN, whole hole": -0.26, "r²SCAN, half a hole": -0.33, "LAK, whole hole": -0.28}, "mean energy": {"r²SCAN, whole hole": -0.05, "r²SCAN, half a hole": -0.2, "LAK, whole hole": -0.08}}, "run_times": ["r²SCAN ground state, with core levels and field gradients, in VASP, 2 runs (173 to 174 atoms): 525 to 826 s each on 16 vCPUs (AMD EPYC).", "r²SCAN single point with a core hole, and its absorption at that density, in VASP, 2 runs (173 to 174 atoms): 1,667 to 1,771 s each on 16 vCPUs (Intel Xeon).", "r²SCAN single point with half a core hole, and its absorption at that density, in VASP, 2 runs (173 to 174 atoms): 2,167 to 2,446 s each on 16 vCPUs (AMD EPYC).", "LAK single point with a core hole, and its absorption at that density, in VASP, 2 runs (173 to 174 atoms): 1,524 to 5,358 s each on 16 vCPUs (AMD EPYC, Intel Xeon).", "LAK ground state, with core levels and field gradients, in VASP, 2 runs (173 to 174 atoms): 458 to 747 s each on 16 vCPUs (AMD EPYC, Intel Xeon)."]}